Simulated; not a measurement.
{"formula": "Y4Al4O11", "space_group": "P1", "property": "electric field gradients and quadrupole couplings", "method": {"name": "r²SCAN", "program": "dft", "known_error": "In our tests on 74 crystals, 83 quadrupole couplings of various elements lay typically 10% from the measured ones, and within 25% four times in five, though small ones can be far off."}, "notes": ["The gradients are for atoms at rest. Vzz is the tensor's principal value of largest size. A coupling is the size of eQVzz/h, for the isotope's tabulated quadrupole moment Q (Stone, IAEA, INDC(NDS)-0833, 2021). A site's number counts its element's sites in the structure's order.", "The remaining notes are on the crystal's structure and ground state.", "The gap in r²SCAN is typically 20 to 30% too narrow, by our tests."], "caution": "Some of these results are doubtful; see the notes after them.", "structure": {"cell": {"a": 5.183, "b": 5.309, "c": 7.375, "alpha": 89.96, "beta": 89.92, "gamma": 89.84}, "sites": [["Y", "1a", 0, 0, 0], ["Y", "1a", 0.0222, 0.1017, 0.5], ["Y", "1a", 0.4956, 0.6001, 0.5039], ["Y", "1a", 0.5221, 0.4998, 0.0019], ["Al", "1a", 0.0102, 0.5513, 0.2509], ["Al", "1a", 0.0111, 0.5493, 0.7503], ["Al", "1a", 0.5112, 0.0492, 0.751], ["Al", "1a", 0.5113, 0.0505, 0.2516], ["O", "1a", 0.0941, 0.5709, 0.0002], ["O", "1a", 0.2194, 0.8424, 0.294], ["O", "1a", 0.2186, 0.8432, 0.707], ["O", "1a", 0.3032, 0.3432, 0.2966], ["O", "1a", 0.4267, 0.0738, 0], ["O", "1a", 0.5908, 0.0321, 0.5018], ["O", "1a", 0.7177, 0.7579, 0.7944], ["O", "1a", 0.7194, 0.7603, 0.2058], ["O", "1a", 0.8018, 0.2588, 0.7934], ["O", "1a", 0.8037, 0.2583, 0.2066], ["O", "1a", 0.9266, 0.531, 0.5004]], "relaxed_in": "r²SCAN", "starting_structure": "a calculated one from the Open Quantum Materials Database"}, "values": {"sites": {"Y1": {"Vzz_1e21_V_per_m2": -6.39, "asymmetry": 0.28}, "Y2": {"Vzz_1e21_V_per_m2": -7.44, "asymmetry": 0.5}, "Y3": {"Vzz_1e21_V_per_m2": -6.23, "asymmetry": 0.59}, "Y4": {"Vzz_1e21_V_per_m2": -7.12, "asymmetry": 0.22}, "Al1": {"Vzz_1e21_V_per_m2": 0.32, "asymmetry": 0.66, "Vzz_axis": "towards a neighbouring O", "isotope": "27Al", "quadrupole_coupling_size_MHz": 1.13, "highest_NQR_line_MHz": 0.316}, "Al2": {"Vzz_1e21_V_per_m2": -0.45, "asymmetry": 0.78, "Vzz_axis": "at 28° to its shortest bond (to O)", "isotope": "27Al", "quadrupole_coupling_size_MHz": 1.61, "highest_NQR_line_MHz": 0.442}, "Al3": {"Vzz_1e21_V_per_m2": 0.76, "asymmetry": 0.47, "Vzz_axis": "towards a neighbouring O", "isotope": "27Al", "quadrupole_coupling_size_MHz": 2.7, "highest_NQR_line_MHz": 0.778}, "Al4": {"Vzz_1e21_V_per_m2": -0.21, "asymmetry": 0.2, "Vzz_axis": "at 73° to its shortest bond (to O)", "isotope": "27Al", "quadrupole_coupling_size_MHz": 0.756, "highest_NQR_line_MHz": 0.225}, "O1": {"Vzz_1e21_V_per_m2": 3.1, "asymmetry": 0.51, "isotope": "17O", "quadrupole_coupling_size_MHz": 1.92, "highest_NQR_line_MHz": 0.55}, "O2": {"Vzz_1e21_V_per_m2": -2.69, "asymmetry": 0.93, "isotope": "17O", "quadrupole_coupling_size_MHz": 1.66, "highest_NQR_line_MHz": 0.445}, "O3": {"Vzz_1e21_V_per_m2": 3.33, "asymmetry": 0.98, "isotope": "17O", "quadrupole_coupling_size_MHz": 2.06, "highest_NQR_line_MHz": 0.547}, "O4": {"Vzz_1e21_V_per_m2": 2.5, "asymmetry": 0.99, "isotope": "17O", "quadrupole_coupling_size_MHz": 1.55, "highest_NQR_line_MHz": 0.411}, "O5": {"Vzz_1e21_V_per_m2": 3.19, "asymmetry": 0.3, "isotope": "17O", "quadrupole_coupling_size_MHz": 1.98, "highest_NQR_line_MHz": 0.582}, "O6": {"Vzz_1e21_V_per_m2": 2.7, "asymmetry": 0.32, "isotope": "17O", "quadrupole_coupling_size_MHz": 1.67, "highest_NQR_line_MHz": 0.492}, "O7": {"Vzz_1e21_V_per_m2": -2.69, "asymmetry": 0.91, "isotope": "17O", "quadrupole_coupling_size_MHz": 1.67, "highest_NQR_line_MHz": 0.447}, "O8": {"Vzz_1e21_V_per_m2": 2.62, "asymmetry": 1.0, "isotope": "17O", "quadrupole_coupling_size_MHz": 1.62, "highest_NQR_line_MHz": 0.429}, "O9": {"Vzz_1e21_V_per_m2": 3.15, "asymmetry": 0.75, "isotope": "17O", "quadrupole_coupling_size_MHz": 1.95, "highest_NQR_line_MHz": 0.537}, "O10": {"Vzz_1e21_V_per_m2": 2.66, "asymmetry": 0.93, "isotope": "17O", "quadrupole_coupling_size_MHz": 1.65, "highest_NQR_line_MHz": 0.441}, "O11": {"Vzz_1e21_V_per_m2": 2.7, "asymmetry": 0.72, "isotope": "17O", "quadrupole_coupling_size_MHz": 1.67, "highest_NQR_line_MHz": 0.462}}}, "ground_state": {"method": "r²SCAN", "program": "dft", "energy_above_hull_meV_per_atom": 82, "magnetic_order": "none"}, "notes_on_the_results": {"notes": ["By Löwdin's projections, Al1's p orbital along the axis of Vzz holds 0.45 electrons, and the two across it 0.46 each on average; Al2's p orbital along the axis of Vzz holds 0.50 electrons, and the two across it 0.51 each on average; Al3's p orbital along the axis of Vzz holds 0.60 electrons, and the two across it 0.45 each on average. These counts move charge from anions to cations, so they compare only between sites with like neighbours, and to about 0.03 electron. In our tests an imbalance of under 0.2 electron followed the gradient poorly.", "Where the asymmetry is near 1, Vzz's sign and axis say little."]}, "run_times": {"this_property": ["r²SCAN single point with electric field gradients (19 atoms, 192 k-points): 14 s on 16 vCPUs (AMD EPYC).", "r²SCAN single point (19 atoms, 192 k-points): 18 s on 16 vCPUs (AMD EPYC).", "Together these used 8.5 vCPU-minutes."]}}